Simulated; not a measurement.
{"formula": "ScHf2Ni2", "space_group": "P4/mbm", "property": "optical response and colour of a metal", "method": {"name": "r²SCAN", "program": "dft", "known_error": "In our tests on 21 metals, its reflectance near 633 nm missed the measured one by 4 percentage points in the median, but by 19 to 28 in copper, TiN and AuAl₂, and in an earlier test by 38 in VN."}, "notes": ["The spectrum is that of independent particles, without local fields or spin–orbit coupling. The free electrons' damping isn't calculated, but taken as 0.1 eV. The transitions between bands are smeared by 0.1 eV, and their lifetimes, which would smooth peaks and dips, are left out.", "A reflectance is a flat surface's at normal incidence, and the colour is that of its mirror reflection in daylight. They and ε are means over polarisations. The film is free-standing and has that mean ε, and the sunlight is AM1.5G. The sphere is far smaller than the wavelength, and a value for a range is a mean over photon energy.", "The lowest plasmon is taken as the first energy at which ε₁ rises through zero with an ε₂ under 2, or under 5 if that zero is sharp. The strongest peak of energy loss can lie far higher. Over 8 eV ε₁ often grazes zero, so the plasmon can be many eV wide, and another zero could have counted. Its energy hasn't been tested against measurement."], "values": {"unscreened_plasma_energy_of_free_electrons_eV": 2.7, "polarisation_of_plasmon_and_onset": "none, as they are those of the mean ε", "lowest_plasmon_eV": 14.78, "interband_onset_eV": null, "reflectance_percent": {"450 nm": 47, "550 nm": 56, "633 nm": 59, "650 nm": 60}, "permittivity_at_633_nm": {"ε1": -6.7, "ε2": 18}, "interband_ε2": {"0.5 eV": 74, "0.75 eV": 51, "1 eV": 49, "1.25 eV": 47, "1.5 eV": 30, "2 eV": 17, "3 eV": 11, "5 eV": 8.4}, "plasmonic_quality_−ε1/ε2_at_633_nm": 0.37, "colour_CIELAB": {"L*": 79, "a*": 0, "b*": 8, "C*": 8}, "sunlight_absorbed_by_an_opaque_piece_percent": 40, "daylight_through_a_10_nm_film_percent": 28, "width_of_hyperbolic_range_eV": 0.0, "absorption_of_a_small_sphere_in_water_um2_per_um3": {"400 to 700 nm": 18, "700 to 1350 nm": 4.2}, "mean_interband_ε2_from_800_to_2500_nm": 49}, "structure": {"cell": {"a": 7.313, "c": 3.224}, "sites": [["Sc", "2a", 0, 0, 0], ["Hf", "4h", 0.1647, 0.6647, 0.5], ["Ni", "4g", 0.3743, 0.8743, 0]], "relaxed_in": "r²SCAN", "starting_structure": "a calculated one from the Alexandria database"}, "ground_state": {"method": "r²SCAN", "program": "dft", "energy_above_hull_meV_per_atom": 71, "magnetic_order": "none"}, "notes_on_the_results": {"notes": ["The mean ε₁ first rises through zero at 0.43 eV, but with an ε₂ of 86 that is too damped to count as a plasmon. The lowest zero that is sharp, or has little loss, is the plasmon at 14.78 eV.", "The mean ε₂ of the transitions between bands is already over 1 at 0.3 eV, the lowest energy that is looked at, so no onset is given. A clear window, in which it stays under 1 just above the plasmon, is looked for only where the plasmon lies under 5 eV.", "At 633 nm, by axis, ε is −1.9 + 16i across c and −16 + 22i along c. Depending on the polarisation, it reflects 53% across c and 71% along c, a contrast of 19 points by the unrounded values.", "The absorption of a small sphere of it in water has no strong, clear peak between 0.5 and 5 eV, but rises to 63 μm² per μm³ by 5 eV. The sphere's plasmon needs ε₁ near −3.5 and a small ε₂.", "From 0.91 eV to 1.28 eV, ε₁ is negative for one polarisation and positive for another, and that is the widest of several such stretches. But to count as hyperbolic it has to be larger in size than ε₂ in both, and no such range is 0.05 eV wide. Within that stretch it comes nearest at 1.13 eV, where ε is 9.9 + 41i across c and −14 + 59i along c."]}, "run_times": {"this_property": ["r²SCAN single point with independent-particle optics (10 atoms, 350 k-points, 175-point k-mesh for the optics, 202 bands, k·p interpolation between the k-points): 2.6 min on 4 vCPUs (Intel Xeon)."]}}